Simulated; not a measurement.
{"formula": "Rh6ZnP4", "space_group": "P-6m2", "property": "orbital make-up of the electronic states", "method": {"name": "r²SCAN, with Löwdin's projections of the states", "program": "our DFT code", "known_error": "In our tests on 61 crystals, our DFT code and VASP agreed within 0.05 eV on a centre and 1 point on a share nine times in ten, but another choice of orbitals often changes a share by 10 to 60% of itself, and typically moves a centre by 0.1 eV, or by 0.3 for an early metal's d and 0.7 for a metal's p."}, "notes": ["Our DFT code projects the states on free atoms' orbitals, made orthogonal by Löwdin's method, and our own script averages over energy, so counts and shares are approximate.", "A shell's centre is the mean energy of the middle 80% of its filled states, over all its element's atoms, and its marks are the means around their 10% and 90% points. Its count includes its share of the bonds, so a formally empty shell has one too.", "In our tests against measurement (in arXiv:1505.05245 and arXiv:2007.11150), r²SCAN put the d states of Zn and Cd 1.6 to 3.2 eV too high.", "Energies are from the Fermi level, and states are counted down to −12 eV, or −17 for Zn 3d and P 3p. A shell may have gaps between its marks, so its centre is a mean and needn't be a level. Weight in a distant band can pull a mark far out, and the centre too.", "Densities of states are of both spins, and are converged to about 5%, except beside narrow peaks and in dips. Those at the Fermi level are averaged over about 0.1 eV, so beside a steep edge they take in its tail.", "The rest of the states lies in shells that aren't named, such as most elements' outer s, or in no orbital, as between the atoms. Most metals' empty p shells aren't projected on, so their neighbours' counts and shares take in part of that weight."], "values": {"filled_shells": {"Rh 4d": {"electrons_per_atom": 8.2, "centre_eV": -3.25, "lower_mark_eV": -6.2, "upper_mark_eV": -1.1}, "Zn 3d": {"electrons_per_atom": 10.0, "centre_eV": -7.62, "lower_mark_eV": -7.9, "upper_mark_eV": -6.9}, "P 3p": {"electrons_per_atom": 3.4, "centre_eV": -5.51, "lower_mark_eV": -7.6, "upper_mark_eV": -1.9}}, "states_at_the_fermi_level_per_eV_per_atom": 0.39, "mean_states_per_eV_per_atom_in_ranges_from_the_fermi_level": {"−1.5 to 0 eV": 0.54, "−0.3 to 0 eV": 0.37, "0 to 0.3 eV": 0.25, "0 to 1.5 eV": 0.36}, "shares_at_the_fermi_level_percent": {"Rh 4d": 65, "P 3p": 20, "the rest": 15}, "states_at_the_fermi_level_per_eV_per_atom_of_its_element": {"Rh 4d": 0.46, "Zn 3d": 0.006, "P 3p": 0.21}}, "structure": {"cell": {"a": 7.127, "c": 3.395}, "sites": [["Rh", "3j", 0.5328, 0.4672, 0], ["Rh", "3k", 0.1779, 0.8221, 0.5], ["Zn", "1a", 0, 0, 0], ["P", "1c", "1/3", "2/3", 0], ["P", "3k", 0.8102, 0.1898, 0.5]], "relaxed_in": "r²SCAN", "starting_structure": "a calculated one from the Alexandria database"}, "ground_state": {"method": "r²SCAN", "program": "our DFT code", "energy_above_hull_meV_per_atom": 73, "magnetic_order": "none"}, "notes_on_the_results": {"notes": ["Within 1.5 eV of the Fermi level the density of states, per eV and atom and averaged over about 0.1 eV, is highest (0.91) at the lower end of that range. Within 1.5 eV of the Fermi level it is lowest (0.18) at +0.25 eV."]}, "run_times": {"this_property": ["Our DFT code, r²SCAN single point with density of states (11 atoms, 396 k-points, 2,299-point k-mesh for the density of states): 21 s on 16 vCPUs (AMD EPYC)."]}}